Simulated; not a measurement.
{"formula": "La6ScZn5", "space_group": "Cmmm", "property": "optical response and colour of a metal", "method": {"name": "r²SCAN", "program": "dft", "known_error": "In our tests on 21 metals, its reflectance near 633 nm missed the measured one by 4 percentage points in the median, but by 19 to 28 in copper, TiN and AuAl₂, and in an earlier test by 38 in VN."}, "notes": ["The spectrum is that of independent particles, without local fields or spin–orbit coupling. The free electrons' damping isn't calculated, but taken as 0.1 eV. The transitions between bands are smeared by 0.1 eV, and their lifetimes, which would smooth peaks and dips, are left out.", "A reflectance is a flat surface's at normal incidence, and the colour is that of its mirror reflection in daylight. They and ε are means over polarisations. The film is free-standing and has that mean ε, and the sunlight is AM1.5G. The sphere is far smaller than the wavelength, and a value for a range is a mean over photon energy. The dip is the lowest clear local minimum from 390 to 750 nm, and its place is only rough.", "r²SCAN misplaces the f levels of La, so the transitions from or to them are unreliable.", "The lowest plasmon is taken as the first energy at which ε₁ rises through zero with an ε₂ under 2, or under 5 if that zero is sharp. The strongest peak of energy loss can lie far higher. Over 8 eV ε₁ often grazes zero, so the plasmon can be many eV wide, and another zero could have counted. Its energy hasn't been tested against measurement."], "structure": {"cell": {"a": 5.269, "b": 16.174, "c": 7.607}, "sites": [["La", "4k", 0, 0, 0.2762], ["La", "8n", 0, 0.3269, 0.2517], ["Sc", "2b", 0.5, 0, 0], ["Zn", "2c", 0.5, 0, 0.5], ["Zn", "4i", 0, 0.1462, 0], ["Zn", "4j", 0, 0.1676, 0.5]], "relaxed_in": "r²SCAN", "starting_structure": "a calculated one from the Alexandria database"}, "values": {"unscreened_plasma_energy_of_free_electrons_eV": 2.47, "least_unscreened_plasma_energy_over_polarisations_eV": 2.36, "polarisation_of_plasmon_and_onset": "along b", "lowest_plasmon_eV": 11.67, "interband_onset_eV": null, "reflectance_percent": {"450 nm": 63, "550 nm": 58, "633 nm": 62, "650 nm": 62}, "permittivity_at_633_nm": {"ε1": -7.4, "ε2": 20}, "dip_in_reflectance": {"wavelength_nm": 540, "reflectance_percent": 58}, "interband_ε2": {"0.5 eV": 90, "0.75 eV": 50, "1 eV": 40, "1.25 eV": 36, "1.5 eV": 31, "2 eV": 19, "3 eV": 8.8, "5 eV": 5.2}, "plasmonic_quality_−ε1/ε2_at_633_nm": 0.38, "colour_CIELAB": {"L*": 82, "a*": 2, "b*": -3, "C*": 3}, "sunlight_absorbed_by_an_opaque_piece_percent": 36, "daylight_through_a_10_nm_film_percent": 24, "width_of_hyperbolic_range_eV": 0.0, "absorption_of_a_small_sphere_in_water_um2_per_um3": {"400 to 700 nm": 18, "700 to 1350 nm": 4.4}, "mean_interband_ε2_from_800_to_2500_nm": 45}, "ground_state": {"method": "r²SCAN", "program": "dft", "energy_above_hull_meV_per_atom": 58, "magnetic_order": "none"}, "notes_on_the_results": {"notes": ["The free electrons' plasma energy is 2.47 eV (2.4 along a, 2.6 along b and 2.4 along c). The plasmon is given for light polarised along b, where the crystal conducts best. With the transitions between bands, the lowest plasmon lies at 11.67 eV, where that polarisation's ε₁ rises through zero and ε₂, with the free electrons' part, is 0.40.", "For light polarised along b, the ε₂ of the transitions between bands is already over 1 at 0.3 eV, the lowest energy that is looked at, so no onset is given. A clear window, in which it stays under 1 just above the plasmon, is looked for only where the plasmon lies under 5 eV.", "At 633 nm, depending on the polarisation, it reflects 61% along a, 60% along b and 63% along c, a contrast of 3 points.", "The absorption of a small sphere of it in water has no strong, clear peak between 0.5 and 5 eV, but rises to 92 μm² per μm³ by 5 eV. The sphere's plasmon needs ε₁ near −3.5 and a small ε₂."]}, "run_times": {"this_property": ["r²SCAN single point with independent-particle optics (12 atoms, 192 k-points, 96-point k-mesh for the optics, 237 bands, k·p interpolation between the k-points): 3.7 min on 4 vCPUs (AMD EPYC)."]}}